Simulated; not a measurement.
{"material": "amorphous Al₆₂La₂₉Si₉ oxide", "nominal_atomic_percent": {"Al": 24.36, "La": 11.39, "O": 60.71, "Si": 3.54}, "how_its_cells_were_made": "The learned potential PET-MAD-S 1.6 cooled 6 melts of about 100 atoms (starting temperature 3300 to 4100 K) at 72 to 91 K/ps, with its pressure corrected to DFT's, to 45% of their starting temperature, and then to 300 K in a few ps. VASP, in r²SCAN+rVV10 without spin, then relaxed each glass's atoms and volume at 0 K. Springs kept the hot anions from pairing. So fast a quench leaves more disorder than a real glass has, and the composition may really crystallise or unmix.", "cells": 6, "density": {"method": "The volume that VASP's r²SCAN+rVV10 gave after the learned potential's quench.", "known_error": "It was 4% from the measured density (root mean square) in 45 oxide glasses and dense films.", "g_per_cm3": 4.19}, "thermal_conductivity": {"method": "Calculated by the harmonic theory of Allen and Feldman, in r²SCAN+rVV10 without spin, by our plane-wave PAW DFT code. That relaxed each cell's atoms again at its volume, to 0.003 eV/Å, and found its force constants by perturbation theory, at 500 eV and Γ. They were interpolated to 4×4×4 wavevectors, with the long-ranged forces of the Born charges. A mode's diffusivity sums its couplings to the others by the heat flux, and we gave that sum's delta function a Gaussian's standard deviation of 1.3 meV, which is four spacings of the lower half of the modes. The modes have Bose–Einstein statistics, and the structure is frozen at every temperature. Anharmonicity, the long free paths of sound waves, any electrons' heat and a film's interfaces are left out.", "known_error": "It usually reads low, and it failed its check on films. For about 55 bulk oxide glasses at room temperature, it gave a median 0.8 of the measured value, and 0.65 to 1.1 for eight in ten. About a quarter of those were measured as diffusivities, which we multiplied by our own heat capacities. For 19 oxide and nitride films the median was 0.8 too, but that range was 0.5 to 1.6, and it predicted the changes between one laboratory's films no better than assuming none. In–Zn and In–Ga–Zn oxides read 0.45 to 0.75, and no oxide of Hf or Zr could be checked. Other temperatures are nearly unchecked, and the cold values can be much lower still, as Si₃N₄'s was at 100 K.", "numerical_tests": "In tests on three to fourteen oxide cells each, other k-points, a higher cutoff or HSE06 moved the value at 300 K by under 2%. Twice the atoms moved Al₂O₃'s by 2%, and SiO₂'s by −1 ± 8%. VASP's force constants, with our own sum, agreed within 3% in two cells.", "at_300_k_w_per_m_k": 0.894, "its_standard_error_over_the_cells": 0.01, "by_cell_at_300_k_w_per_m_k": {"1": 0.874, "2": 0.903, "3": 0.932, "4": 0.914, "5": 0.856, "6": 0.884}, "thermal_diffusivity_at_300_k_mm2_per_s": 0.409, "by_temperature_w_per_m_k": {"100 K": 0.412, "150 K": 0.595, "200 K": 0.729, "250 K": 0.824, "300 K": 0.894, "400 K": 0.982, "500 K": 1.03, "600 K": 1.06}}, "minimum_thermal_conductivity": {"method": "Cahill and Pohl's formula, for comparison, with the speeds of sound from Voigt's averages of VASP's r²SCAN+rVV10 elastic constants. For those a learned potential proposed how the ions follow a strain.", "known_error": "For about 75 oxides and nitrides, the value at 300 K was a median 1.0 times the measured one, and 0.7 to 1.6 for eight in ten. Such cells' Young's moduli average about a fifth under the measured ones, so the speeds are probably a tenth low.", "longitudinal_and_transverse_speeds_km_per_s": [5.78, 3.05], "at_300_k_w_per_m_k": 1.0, "at_high_temperature_w_per_m_k": 1.2}, "thermodynamics": {"method": "Our harmonic sums over the same r²SCAN+rVV10 modes of our DFT code, at constant volume.", "known_error": "They weren't checked against measurements. They leave out anharmonicity, expansion, the glass transition and the configurational entropy.", "heat_capacity_j_per_g_k": {"100 K": 0.201, "150 K": 0.308, "200 K": 0.396, "250 K": 0.466, "300 K": 0.521, "400 K": 0.597, "500 K": 0.642, "600 K": 0.672}, "vibrational_entropy_at_300_k_j_per_k_and_mole_of_atoms": 17.4, "zero_point_energy_mev_per_atom": 80.9}, "vibrations": {"method": "Our sums over the same harmonic r²SCAN+rVV10 modes and Allen–Feldman diffusivities of our DFT code, with the cells pooled. A participation ratio is 1 where all atoms share a mode's energy equally.", "known_error": "They weren't checked against measurements. In four cells of various glasses, VASP's wavenumbers agreed within about 5 cm⁻¹ (root mean square). So small a cell describes the lowest band poorly, and overstates a localised mode's participation ratio.", "columns": ["per cent of the modes", "their mean diffusivity in mm²/s", "per cent of the conductivity at 300 K", "their mean participation ratio at Γ", "per cent of the infrared intensity at Γ, by the Born charges of every cell"], "by_wavenumber_per_cm": {"0 to 100": [7.8, 0.611, 16.6, 0.16, 1.2], "100 to 200": [15.3, 0.452, 23.4, 0.35, 6.3], "200 to 300": [14.9, 0.44, 20.5, 0.47, 7.8], "300 to 400": [13.8, 0.442, 17.1, 0.45, 11.5], "400 to 500": [11.1, 0.387, 10.5, 0.41, 10.5], "500 to 600": [8.6, 0.274, 4.9, 0.34, 9.3], "600 to 700": [8.6, 0.233, 3.3, 0.27, 14.3], "700 to 800": [7.7, 0.191, 2.0, 0.19, 16.3], "800 to 900": [6.5, 0.184, 1.3, 0.14, 11.3], "900 to 1000": [4.0, 0.128, 0.4, 0.07, 7.6], "1000 to 1100": [1.5, 0.099, 0.1, 0.04, 3.6], "1100 to 1200": [0.2, 0.021, 0.0, 0.03, 0.3]}}, "dielectric_response": {"method": "Perturbation theory in r²SCAN+rVV10 by our DFT code, on a shifted 2×2×2 mesh, with the ions' part from the harmonic modes at Γ. One soft mode can dominate that part in a cell, so these are medians over every cell.", "known_error": "These weren't themselves checked against measurements. In 356 oxide cells both constants were a median 2% above those of a method in VASP, whose static constant erred by about 25% against measured oxides. That one was 1.6 to 1.8 times too high for five of nine films with much La or Zr, and only 0.4 to 0.6 of the four highest measured constants, those of Nb₂O₅, SrTa₂O₆, LaLuO₃ and a bismuth borate.", "electronic_dielectric_constant": 3.19, "static_dielectric_constant": 13.2, "mean_born_charges_e": {"Al": 2.7, "La": 3.95, "O": -2.01, "Si": 3.18}}, "run_times": ["r²SCAN+rVV10 relaxation, perturbation theory with a field and Allen–Feldman sums in our DFT code, 6 runs (99 to 102 atoms): 414 to 487 s each on 16 vCPUs (AMD EPYC)."]}